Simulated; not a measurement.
{"formula": "MnInZrS3", "space_group": "Cmcm", "property": "electric field gradients and quadrupole couplings", "method": {"name": "r²SCAN", "program": "dft", "known_error": "In our tests on 74 crystals, none a known magnet or with a U, 83 quadrupole couplings lay typically 10% from the measured ones, but small ones can be far off, and in four salts with nearly degenerate d orbitals Fe's Mössbauer splittings were mostly 1.6 to 3 times too large."}, "notes": ["The gradients are for atoms at rest. Vzz is the tensor's principal value of largest size. A coupling is the size of eQVzz/h, for the isotope's tabulated quadrupole moment Q (Stone, IAEA, INDC(NDS)-0833, 2021). A site's number counts its element's sites in the structure's order.", "Spin–orbit coupling is left out, which can move the gradients at and beside In. In our tests it moved some heavy elements' by next to nothing, and Bi's in Bi₂Se₃ by over half.", "The gradients are those of the magnetic state, whose order, uneven filling of the orbitals or slight distortion can give a site a gradient or an asymmetry that the structure's symmetry forbids. Where it makes a site's atoms differ, the largest is given. An NQR line leaves out the hyperfine field of that order, which would split it.", "The remaining notes are on the crystal's structure and ground state.", "Without a U, r²SCAN can turn an insulating sulfide or selenide with moments into a metal, as r²SCAN did GaV₄S₈ in our tests, though most such metals had no gap in HSE06 either.", "r²SCAN can give a metal moments that are too large, or that the real one lacks, and can choose the wrong order."], "caution": "Some of these results are doubtful; see the notes after them.", "values": {"sites": {"Mn": {"Vzz_1e21_V_per_m2": -5.96, "asymmetry": 0.02, "isotope": "55Mn", "quadrupole_coupling_size_MHz": 47.6, "highest_NQR_line_MHz": 14.3}, "In": {"Vzz_1e21_V_per_m2": -2.77, "asymmetry": 0.29, "Vzz_axis": "along b", "isotope": "115In", "quadrupole_coupling_size_MHz": 51.7, "highest_NQR_line_MHz": 8.56}, "Zr": {"Vzz_1e21_V_per_m2": 1.89, "asymmetry": 0.38, "isotope": "91Zr", "quadrupole_coupling_size_MHz": 8.05, "highest_NQR_line_MHz": 2.35}, "S1": {"Vzz_1e21_V_per_m2": -2.14, "asymmetry": 0.98, "isotope": "33S", "quadrupole_coupling_size_MHz": 3.59, "highest_NQR_line_MHz": 2.06}, "S2": {"Vzz_1e21_V_per_m2": 2.55, "asymmetry": 0.04, "isotope": "33S", "quadrupole_coupling_size_MHz": 4.27, "highest_NQR_line_MHz": 2.14}}}, "structure": {"cell": {"a": 3.743, "b": 13.79, "c": 10.04}, "sites": [["Mn", "4c", 0, 0.4384, 0.25], ["In", "4c", 0, 0.7294, 0.25], ["Zr", "4a", 0, 0, 0], ["S", "4c", 0, 0.0507, 0.25], ["S", "8f", 0, 0.3708, 0.0361]], "relaxed_in": "r²SCAN", "starting_structure": "a calculated one from the Alexandria database"}, "ground_state": {"method": "r²SCAN", "program": "dft", "energy_above_hull_meV_per_atom": 87, "magnetic_order": "antiferromagnetic"}, "notes_on_the_results": {"notes": ["By Löwdin's projections, In's p orbital along the axis of Vzz holds 0.38 electrons, and the two across it 0.32 each on average. These counts move charge from anions to cations, so they compare only between sites with like neighbours, and to about 0.03 electron. In our tests an imbalance of under 0.2 electron followed the gradient poorly.", "At Mn, Zr, S1 and S2, a coarser mesh of k-points may change the gradient by up to a quarter, or by 0.04 × 10²¹ V/m² where it is small.", "Where the asymmetry is near 1, Vzz's sign and axis say little."]}, "run_times": {"this_property": ["r²SCAN single point with electric field gradients, 2 runs (24 atoms, spin-polarised): 33 s (180 k-points) and 73 s (390 k-points) on 16 vCPUs (AMD EPYC).", "r²SCAN single point (24 atoms, 216 k-points, spin-polarised): 65 s on 16 vCPUs (AMD EPYC).", "Together these used 46 vCPU-minutes."]}}